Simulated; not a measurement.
{"formula": "Ca5As3", "space_group": "P6_3/mcm", "property": "surface energy and work function", "of": {"face": "(1 0 -1 1)", "termination": "half a plane of Ca, with As at 0.67 Å beneath it as cut"}, "method": {"name": "r²SCAN+rVV10 on a slab", "program": "dft", "known_error": "In our r²SCAN tests on four faces of Fe and Ni, work functions were 0.25 to 1.0 eV too low, and Fe's mean surface energy matched measurement; other magnets' are untested."}, "notes": ["The slab was started in the crystal's magnetic order, and no other was tried at the face.", "The surface stress is rough: in our test on one face of a metal, it went from 0.8 to 1.9 N/m with the mesh and the thickness.", "The cut leaves half of one plane on each side, and a face that ends in a whole plane can have very different values.", "The slab is bare and stoichiometric. A learned potential (PET-OMat) chose its cut and starting positions, from which r²SCAN+rVV10 relaxed it. A reconstruction may have been missed, and no other thickness was tried."], "caution": "The crystal's structure or ground state is in some doubt; see the notes after the results.", "structure": {"cell": {"a": 8.458, "c": 6.722}, "sites": [["Ca", "4d", "1/3", "2/3", 0], ["Ca", "6g", 0.2538, 0, 0.25], ["As", "6g", 0.6106, 0, 0.25]], "relaxed_in": "r²SCAN+rVV10", "starting_structure": "a calculated one from the Materials Project", "slab": {"atoms": 48, "thickness_A": 14.9, "surface_cell": {"a": 8.46, "b": 10.8, "gamma": 67.0}}}, "values": {"surface_energy_J_per_m2": 0.91, "work_function_eV": 3.13, "tensile_surface_stress_averaged_over_directions_N_per_m": 0.0, "outer_atoms_move_out_from_slab_middle_A": {"Ca": -0.46}}, "ground_state": {"method": "r²SCAN+rVV10", "program": "dft", "energy_above_hull_meV_per_atom": 0, "magnetic_order": "ferromagnetic", "kind_of_order_is_decided_in_this_method": false}, "notes_on_the_results": {"notes": ["The cut breaks 11.9 Ca–As (2.90 to 3.11 Å) bonds per nm², besides 7.1 Ca–As (3.55 Å) contacts, for the two new faces together.", "Another cut of this face gives 0.92 J/m², as the mean of its two sides.", "The remaining notes are on the crystal's structure and ground state.", "The magnetic order is undecided, since a rougher run with opposed spins, which are slight within the atomic spheres, ended near or below parallel spins and wasn't followed up. DFT often gives a metal weak moments that the real one lacks, so this one's may not be real."]}, "run_times": {"this_property": ["The learned potential PET-OMat, first guess at the structure, which DFT may not use (16 atoms): 14 s on 4 vCPUs (AMD EPYC).", "The learned potential PET-OMat, screening and relaxations of candidate slabs, 3 runs (at most 96 atoms): from 1.8 min (1 face) to 5.7 min (12 faces) on 16 vCPUs (AMD EPYC), summing to 9.7 min.", "r²SCAN+rVV10 relaxation in a fixed cell, 6 runs (spin-polarised, cell with vacuum): from 65 s (32 atoms, 25 k-points, 6 steps) to 12 min (48 atoms, 20 k-points, 6 steps) on 16 vCPUs, summing to 25 min.", "r²SCAN+rVV10 single point, 8 runs (spin-polarised): from 44 s (16 atoms, 490 k-points) to 3.6 min (48 atoms, 35 k-points, cell with vacuum) on 16 vCPUs, summing to 18 min.", "r²SCAN+rVV10 single point with band energies (32 atoms, 49 k-points, bands at 7 k-points, spin-polarised, cell with vacuum): 3.5 min on 16 vCPUs (Intel Xeon).", "Together these used 15 vCPU-hours.", "These runs were for 5 cuts of its faces together."]}}